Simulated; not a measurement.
{"formula": "Sc6Ru5As", "space_group": "Immm", "property": "optical response and colour of a metal", "method": {"name": "r²SCAN", "program": "dft", "known_error": "In our tests on 21 metals, its reflectance near 633 nm missed the measured one by 4 percentage points in the median, but by 19 to 28 in copper, TiN and AuAl₂, and in an earlier test by 38 in VN."}, "notes": ["The spectrum is that of independent particles, without local fields or spin–orbit coupling. The free electrons' damping isn't calculated, but taken as 0.1 eV. The transitions between bands are smeared by 0.1 eV, and their lifetimes, which would smooth peaks and dips, are left out.", "A reflectance is a flat surface's at normal incidence, and the colour is that of its mirror reflection in daylight. They and ε are means over polarisations. The film is free-standing and has that mean ε, and the sunlight is AM1.5G. The sphere is far smaller than the wavelength, and a value for a range is a mean over photon energy. The dip is the lowest clear local minimum from 390 to 750 nm, and its place is only rough.", "The lowest plasmon is taken as the first energy at which ε₁ rises through zero with an ε₂ under 2, or under 5 if that zero is sharp. The strongest peak of energy loss can lie far higher. Over 8 eV ε₁ often grazes zero, so the plasmon can be many eV wide, and another zero could have counted. Its energy hasn't been tested against measurement."], "structure": {"cell": {"a": 4.506, "b": 6.546, "c": 13.53}, "sites": [["Sc", "4g", 0, 0.2348, 0], ["Sc", "8l", 0, 0.2574, 0.3293], ["Ru", "2b", 0, 0.5, 0.5], ["Ru", "4i", 0, 0, 0.1674], ["Ru", "4j", 0.5, 0, 0.3361], ["As", "2c", 0.5, 0.5, 0]], "relaxed_in": "r²SCAN", "starting_structure": "a calculated one from the Alexandria database"}, "values": {"unscreened_plasma_energy_of_free_electrons_eV": 4.19, "least_unscreened_plasma_energy_over_polarisations_eV": 2.67, "polarisation_of_plasmon_and_onset": "along b", "lowest_plasmon_eV": 12.9, "interband_onset_eV": null, "reflectance_percent": {"450 nm": 43, "550 nm": 46, "633 nm": 47, "650 nm": 48}, "permittivity_at_633_nm": {"ε1": 1.1, "ε2": 14}, "dip_in_reflectance": {"wavelength_nm": 480, "reflectance_percent": 42}, "interband_ε2": {"0.5 eV": 82, "0.75 eV": 60, "1 eV": 38, "1.25 eV": 26, "1.5 eV": 20, "2 eV": 14, "3 eV": 16, "5 eV": 13}, "colour_CIELAB": {"L*": 73, "a*": 0, "b*": 3, "C*": 3}, "sunlight_absorbed_by_an_opaque_piece_percent": 43, "daylight_through_a_10_nm_film_percent": 30, "width_of_hyperbolic_range_eV": 0.0, "absorption_of_a_small_sphere_in_water_um2_per_um3": {"400 to 700 nm": 14, "700 to 1350 nm": 6.2}, "mean_interband_ε2_from_800_to_2500_nm": 42}, "ground_state": {"method": "r²SCAN", "program": "dft", "energy_above_hull_meV_per_atom": 35, "magnetic_order": "none"}, "notes_on_the_results": {"notes": ["The free electrons' plasma energy is 4.19 eV (3.3 along a, 5.9 along b and 2.7 along c). The plasmon is given for light polarised along b, where the crystal conducts best. That polarisation's ε₁ first rises through zero at 2.10 eV, but with an ε₂ of 15 that is too damped to count as a plasmon. The lowest zero that is sharp, or has little loss, is the plasmon at 12.90 eV.", "Up to 8 eV, the mean ε₂ of the transitions between bands has a local peak of 19 at 3.9 eV. For light polarised along b, the ε₂ of the transitions between bands is already over 1 at 0.3 eV, the lowest energy that is looked at, so no onset is given. A clear window, in which it stays under 1 just above the plasmon, is looked for only where the plasmon lies under 5 eV.", "At 633 nm, by axis, ε is 1.2 + 11i along a, −0.28 + 17i along b and 2.3 + 15i along c. Depending on the polarisation, it reflects 43% along a, 51% along b and 46% along c, a contrast of 8 points.", "The absorption of a small sphere of it in water has no strong, clear peak between 0.5 and 5 eV, but rises to 42 μm² per μm³ by 5 eV. The sphere's plasmon needs ε₁ near −3.5 and a small ε₂.", "From 0.3 eV, the lowest energy that is looked at, to 0.79 eV, ε₁ is negative for one polarisation and positive for another, and that is the widest of several such stretches. But to count as hyperbolic it has to be larger in size than ε₂ in both, and no such range is 0.05 eV wide. Within that stretch it comes nearest at 0.36 eV, where ε is 9.3 + 151i along a, −232 + 101i along b and 18 + 124i along c."]}, "run_times": {"this_property": ["r²SCAN single point with independent-particle optics (12 atoms, 320 k-points, 160-point k-mesh for the optics, 197 bands, k·p interpolation between the k-points): 2.9 min on 4 vCPUs (AMD EPYC)."]}}